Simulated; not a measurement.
{"formula": "Ca3MgPt8", "space_group": "R3m", "property": "relaxed structure and formation energy", "method": {"name": "r²SCAN", "program": "our DFT code", "known_error": "On alloys and other crystals with few anions or none in our tests, it missed measured formation enthalpies by 0.05 eV per atom and volumes by 1.5% on average. Its competing phases and elements may have used any of our builds. Put on one zero, their energies agreed within 0.13 meV per atom in nine of ten, but about one magnetic run in fifty ended in another state."}, "notes": ["A learned potential took the relaxation's first steps, and DFT finished it. No distortion of lower symmetry was looked for, except any that an order of spins or orbitals brings, so the crystal may be unstable against one.", "The values with spin–orbit coupling rest on a further run, with no atom moved. All the others leave it out. In our tests on six compounds, our DFT code and VASP differed by 0.01 eV per atom on average in the coupling's effect on the formation energy.", "The hull is built from a list of measured and predicted phases of these elements, in the same method. Most of those were relaxed by a learned potential and then loosely by DFT, which in a few left the potential's cell as it was.", "In our tests the cohesive energies of 22 transition metals missed by 0.4 eV per atom on average, and a compound carries its elements' errors in proportion.", "The states at the Fermi level are averaged over about 0.1 eV.", "A label such as Ca1 counts that element's sites, in the structure's order.", "The formation energy is relative to fcc Ca, hcp Mg and fcc Pt.", "Our list of phases has no other structure of this formula, so none was compared."], "values": {"formation_energy_eV_per_atom": -0.924, "energy_above_hull_meV_per_atom": 25, "cohesive_energy_eV_per_atom": 5.37, "band_gap_eV": 0.0, "states_at_fermi_level_per_eV_per_atom": 0.61, "unenhanced_sommerfeld_coefficient_mJ_per_K2_per_mol_of_atoms": 1.44, "density_g_per_cm3": 12.9, "volume_Å3_per_atom": 18.29, "magnetic_order": "none", "formation_energy_with_spin_orbit_eV_per_atom": -0.903, "band_gap_with_spin_orbit_eV": 0.0, "states_at_fermi_level_with_spin_orbit_per_eV_per_atom": 0.64, "dimensions_of_bonding": 3, "is_polar": true, "nearest_neighbours_Å": {"Pt–Pt": 2.66, "Ca–Pt": 3.08, "Mg–Pt": 3.09}, "neighbours": {"Ca1": "12 Pt (3 at 3.08, 3 at 3.14 and 6 at 3.16 Å), 3 Mg at 3.26 Å and 1 Ca at 3.34 Å", "Ca2": "12 Pt (3 at 3.15, 6 at 3.17 and 3 at 3.19 Å) and 4 Ca (3 at 3.32 and 1 at 3.34 Å)", "Ca3": "12 Pt (6 at 3.13, 3 at 3.16 and 3 at 3.25 Å), 1 Mg at 3.26 Å and 3 Ca at 3.32 Å", "Mg": "12 Pt (3 at 3.09, 3 at 3.14 and 6 at 3.15 Å) and 4 Ca at 3.26 Å", "Pt1": "6 Pt (3 at 2.66 and 3 at 2.68 Å), 3 Mg at 3.14 Å and 3 Ca at 3.14 Å [icosahedron]", "Pt2": "6 Pt at 2.71 Å and 6 Ca (3 at 3.15 and 3 at 3.16 Å) [icosahedron]", "Pt3": "6 Pt at 2.66 to 2.71 Å, 4 Ca (1 at 3.08, 2 at 3.13 and 1 at 3.19 Å) and 2 Mg at 3.15 Å [icosahedron]", "Pt4": "6 Pt (2 at 2.67, 1 at 2.68 and 3 at 2.71 Å), 1 Mg at 3.09 Å and 5 Ca (2 at 3.16, 2 at 3.17 and 1 at 3.25 Å) [icosahedron]"}, "lowest_mixture_of_other_formulas": [{"formula": "CaPt2", "space_group": "Fd-3m", "share_of_atoms": 0.75, "formation_energy_eV_per_atom": -1.024, "structure_is_from": "the Materials Project"}, {"formula": "MgPt3", "space_group": "Pm-3m", "share_of_atoms": 0.167, "formation_energy_eV_per_atom": -0.625, "structure_is_from": "the Materials Project"}, {"formula": "MgPt", "space_group": "P4/mmm", "share_of_atoms": 0.083, "formation_energy_eV_per_atom": -0.912, "structure_is_by_analogy": true}], "energy_above_that_mixture_meV_per_atom": 25}, "structure": {"cell": {"a": 5.371, "c": 26.35}, "sites": [["Ca", "3a", 0, 0, 0], ["Ca", "3a", 0, 0, 0.1267], ["Ca", "3a", 0, 0, 0.5045], ["Mg", "3a", 0, 0, 0.6283], ["Pt", "3a", 0, 0, 0.314], ["Pt", "3a", 0, 0, 0.8144], ["Pt", "9b", 0.166, 0.834, 0.8989], ["Pt", "9b", 0.1679, 0.8321, 0.3965]], "relaxed_in": "r²SCAN", "before_relaxation": {"source": "a calculated one from the Alexandria database", "space_group": "R3m", "cell": {"a": 5.429, "c": 26.417}, "sites": [["Ca", "3a", 0, 0, 0], ["Ca", "3a", 0, 0, 0.1268], ["Ca", "3a", 0, 0, 0.5051], ["Mg", "3a", 0, 0, 0.6279], ["Pt", "3a", 0, 0, 0.3141], ["Pt", "3a", 0, 0, 0.8145], ["Pt", "9b", 0.166, 0.834, 0.8989], ["Pt", "9b", 0.1679, 0.8321, 0.3965]]}}, "notes_on_the_results": {"notes": ["The relaxed crystal is itself among the listed phases, one from Alexandria.", "No lower state came from starting with parallel spins."]}, "run_times": {"relaxation_and_ground_state": ["The learned potential PET-MAD, first guess at the structure, which DFT may not use (12 atoms): 9 s on 4 vCPUs (Intel Xeon).", "Our DFT code, r²SCAN single point, 5 runs (12 atoms): from 18 s (49 k-points, spin-polarised) to 46 s (500 k-points) on 4 vCPUs, summing to 2.5 min.", "Our DFT code, r²SCAN relaxation (12 atoms, 196 k-points, 5 steps): 14 s on 16 vCPUs (AMD EPYC).", "Our DFT code, r²SCAN single point with band energies (12 atoms, 242 k-points, bands at 98 k-points): 19 s on 16 vCPUs (AMD EPYC).", "Our DFT code, r²SCAN single point with density of states (12 atoms, 108 k-points, 864-point k-mesh for the density of states): 14 s on 16 vCPUs (AMD EPYC).", "Our DFT code, r²SCAN+SOC single point with density of states (12 atoms, 108 k-points, 864-point k-mesh for the density of states): 46 s on 16 vCPUs (AMD EPYC).", "Together these used 35 vCPU-minutes."]}}